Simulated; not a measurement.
{"formula": "Sn4GeSe6", "space_group": "Cc", "property": "spin–orbit splittings at the band edges", "method": {"name": "r²SCAN with spin–orbit coupling", "program": "dft", "known_error": "In our tests on 11 semiconductors with no atom heavier than tellurium, r²SCAN's split-off energies were typically 5% under the measured ones (in Carrier and Wei, arXiv:cond-mat/0403409), while its gaps are usually too narrow, and its spin splittings have had only one test against measurement (Sakano et al., arXiv:1205.3005)."}, "notes": ["The bands, and so the gap, were made self-consistent with spin–orbit coupling, with no atom moved.", "Coordinates of k are in the reciprocal axes of the conventional cell."], "caution": "The crystal's structure or ground state is in some doubt; see the notes after the results.", "values": {"r²SCAN_gap_without_the_coupling_eV": 0.81, "r²SCAN_gap_with_the_coupling_eV": 0.76, "valence_top_at": "near k = (0.56, 0, −0.39)", "conduction_bottom_at": "near k = (0.29, 0, −0.29)", "valence_spin_splitting_meV": 42, "conduction_spin_splitting_meV": 22}, "structure": {"cell": {"a": 17.235, "b": 7.024, "c": 13.089, "beta": 121.99}, "sites": [["Sn", "4a", 0, 0.0887, 0], ["Sn", "4a", 0.0021, 0.3666, 0.2712], ["Sn", "4a", 0.1756, 0.1656, 0.7965], ["Sn", "4a", 0.3183, 0.2919, 0.1978], ["Ge", "4a", 0.2515, 0.2339, 0.5793], ["Se", "4a", 0.0197, 0.2426, 0.8204], ["Se", "4a", 0.0912, 0.25, 0.5125], ["Se", "4a", 0.146, 0.2043, 0.2083], ["Se", "4a", 0.2843, 0.4983, 0.5037], ["Se", "4a", 0.3055, 0.0321, 0.0262], ["Se", "4a", 0.3461, 0.2341, 0.792]], "relaxed_in": "r²SCAN+rVV10", "starting_structure": "a calculated one from the Alexandria database"}, "ground_state": {"method": "r²SCAN+rVV10", "program": "dft", "energy_above_hull_meV_per_atom": 110, "magnetic_order": "none"}, "notes_on_the_results": {"notes": ["Without the coupling, neither edge is a threefold level that lies clear of the other bands, so no split-off energy is given.", "Spins at the valence edge: the band's two branches lie 42 meV apart. The edge lies 0.163 Å⁻¹ from the zone-boundary point k = (1, 0, −0.5), where time reversal makes them meet, and 369 meV higher than the band there. That is more than the splitting, so the edge has been moved by something else, and no linear coefficient describes it.", "Spins at the conduction edge: the band's two branches lie 22 meV apart. The edge lies 0.145 Å⁻¹ from Γ, where time reversal makes them meet, and 32 meV lower than the band there. That is more than the splitting, so the edge has been moved by something else, and no linear coefficient describes it. Close to Γ the band's branches part by 2αk, with α of 0.20 eV Å along [0 1 0], 0.08 roughly along [1 0 1], and next to nothing at right angles to both, which doesn't count as the edge's.", "The remaining notes are on the crystal's structure and ground state.", "The crystal's relaxation moved far from the starting structure.", "At its size, the gap in r²SCAN+rVV10 is typically 20 to 40% too narrow, by our tests, and can be under half the real one."]}, "run_times": {"this_property": ["r²SCAN single point (22 atoms, 24 k-points): 53 s on 4 vCPUs (Intel Xeon).", "r²SCAN single point (22 atoms, 72 k-points): 30 s on 16 vCPUs (Intel Xeon).", "r²SCAN single point with band energies, 3 runs (22 atoms, 45 k-points): from 52 s (bands at 26 k-points) to 80 s (bands at 78 k-points) on 16 vCPUs (Intel Xeon), summing to 3.4 min.", "r²SCAN+SOC single point with band energies (22 atoms, 24 k-points, with a search for the band edges over many further k-points): 5.4 min on 16 vCPUs (Intel Xeon).", "Together these used 2.5 vCPU-hours."]}}